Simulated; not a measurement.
{"formula": "C5H10ClNO", "space_group": "P2_12_12_1", "property": "refractive index and optical absorption", "method": {"name": "r²SCAN+rVV10 by independent particles, moved to HSE06's gap, without excitons, local fields, phonons or spin–orbit coupling", "program": "dft", "known_error": "In our tests on three crystals of molecules or rare-gas atoms the refractive index was 6 to 9% too high, partly because their relaxed cells are denser than the measured ones."}, "notes": ["Local fields, which are strong in a molecule or a molecular ion, would lower the index most along its bonds, and can halve the birefringence, though they hardly changed a carbonate's.", "The onsets rest on HSE06's gap, which is too narrow in such crystals, and leave out excitons, which lower a real edge and so take back much of that error, or reverse it. In our two tests, that gap lay 0.3 and 0.4 eV above the measured edge of absorption.", "Coordinates of k are in the reciprocal axes of the conventional cell.", "The remaining notes are on the crystal's structure and ground state.", "In a crystal of molecules, the gap in r²SCAN+rVV10 was typically 35 to 45% narrower than by G₀W₀ in our tests."], "values": {"refractive_index_at_long_wavelengths": 1.61, "electronic_permittivity": 2.6, "refractive_index_at_589_nm": 1.63, "refractive_index_at_589_nm_by_polarisation": {"along a": 1.59, "along b": 1.73, "along c": 1.57}, "birefringence_at_long_wavelengths": 0.144, "birefringence_at_589_nm": 0.156, "abbe_number": 51, "onset_of_direct_absorption_at_1_per_μm_eV": 5.96, "onset_above_band_gap_eV": 0.07, "onset_of_direct_absorption_at_10_per_μm_eV": 6.03, "direct_absorption_at_589_nm_per_μm": 0, "efficiency_of_an_ideal_solar_cell_0.5_μm_thick_by_direct_absorption_percent": 0.0}, "structure": {"cell": {"a": 6.072, "b": 8.881, "c": 12.12}, "sites": [["C", "4a", 0.0186, 0.0773, 0.0262], ["C", "4a", 0.0053, 0.0826, 0.6828], ["C", "4a", 0.1411, 0.9461, 0.6458], ["C", "4a", 0.1513, 0.8423, 0.1088], ["C", "4a", 0.167, 0.2154, 0.6797], ["H", "4a", -0.0008, 0.6523, 0.0957], ["H", "4a", 0.0344, 0.6722, 0.4229], ["H", "4a", 0.0698, 0.5664, 0.7365], ["H", "4a", 0.0537, 0.8735, 0.5879], ["H", "4a", 0.1049, 0.1209, 0.9538], ["H", "4a", 0.1226, 0.5111, 0.4999], ["H", "4a", 0.1275, 0.6028, 0.8759], ["H", "4a", 0.0986, 0.3186, 0.6452], ["H", "4a", 0.2054, 0.8792, 0.7144], ["H", "4a", 0.2378, 0.2424, 0.7603], ["O", "4a", 0.0112, 0.2652, 0.4297], ["N", "4a", 0.1711, 0.9858, 0.0887], ["Cl", "4a", 0.017, 0.461, 0.1386]], "relaxed_in": "r²SCAN+rVV10", "starting_structure": "a measured one from the Crystallography Open Database"}, "ground_state": {"method": "r²SCAN+rVV10", "program": "dft", "energy_above_hull_meV_per_atom": 140, "magnetic_order": "none"}, "notes_on_the_results": {"notes": ["Every transition is moved up by 1.03 eV, which makes the least direct gap 5.95 eV, as in HSE06. The band gap in HSE06 is 5.89 eV, and without phonons nothing is absorbed between the two.", "The transition across r²SCAN+rVV10's least direct gap, at a point near k = (0.4, 0, 0), is weak: its Kane energy 2|p|²/m is 0.02 eV, as a mean over polarisations (0.00 along a, 0.02 along b and 0.03 along c). That is summed over the 3 transitions within about 0.03 eV of the lowest. The first transition at that point whose mean Kane energy is 1 eV or more lies 0.34 eV higher. But absorption is strong just above that gap, so the transition across the least direct gap doesn't describe the edge.", "The polarisations' onsets lie close together: their spread, from where one reaches 1 per μm to where all do, is 0.06 eV.", "Up to 13 eV, the mean ε₂, smoothed by 0.1 eV, has peaks of 1.8 at 6.8 eV and 2.9 at 9.8 eV.", "The remaining notes are on the crystal's structure and ground state.", "Its volume ends 6% smaller than in the measured structure from which it began. The calculation leaves out thermal and zero-point expansion."]}, "run_times": {"this_property": ["HSE06 single point with band energies (72 atoms, 12 k-points, bands at 7 k-points): 57 s on 32 vCPUs (Intel Xeon).", "r²SCAN+rVV10 single point with independent-particle optics (72 atoms, 36 k-points, 18-point k-mesh for the optics, 261 bands, k·p interpolation between the k-points): 81 s on 16 vCPUs (Intel Xeon).", "r²SCAN+rVV10 single point with independent-particle optics (72 atoms, 36 k-points, 1 k-point for the optics, 113 empty bands): 81 s on 16 vCPUs (Intel Xeon).", "Together these used 74 vCPU-minutes."]}}